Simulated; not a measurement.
{"formula": "C13H10BF2N3", "space_group": "Cc", "property": "refractive index and optical absorption", "method": {"name": "r²SCAN+rVV10 by independent particles, moved to HSE06's gap, without excitons, local fields, phonons or spin–orbit coupling", "program": "dft", "known_error": "In our tests on three crystals of molecules or rare-gas atoms the refractive index was 6 to 9% too high, partly because their relaxed cells are denser than the measured ones."}, "notes": ["Local fields, which are strong in a molecule or a molecular ion, would lower the index most along its bonds, and can halve the birefringence.", "The onsets rest on HSE06's gap, which is too narrow in such crystals, and leave out excitons, which lower a real edge and so take back much of that error, or reverse it. In our two tests, that gap lay 0.3 and 0.4 eV above the measured edge of absorption.", "Coordinates of k are in the reciprocal axes of the conventional cell."], "caution": "The crystal's structure or ground state is in some doubt; see the notes after the results.", "values": {"refractive_index_at_long_wavelengths": 2.04, "electronic_permittivity": 4.16, "refractive_index_at_589_nm": 2.58, "refractive_index_at_589_nm_by_polarisation": {"at 24° from c": 1.67, "along b": 2.83, "at 45° from a": 3.02}, "birefringence_at_long_wavelengths": 0.691, "birefringence_at_589_nm": 1.347, "abbe_number": null, "onset_of_direct_absorption_at_1_per_μm_eV": 2.38, "onset_above_band_gap_eV": 0.03, "onset_of_direct_absorption_at_10_per_μm_eV": 2.41, "direct_absorption_at_589_nm_per_μm": 0, "efficiency_of_an_ideal_solar_cell_0.5_μm_thick_by_direct_absorption_percent": 14.5}, "structure": {"cell": {"a": 16.135, "b": 9.997, "c": 7.255, "beta": 110.16}, "sites": [["C", "4a", 0, 0.0269, 0], ["C", "4a", 0.0358, 0.0976, 0.5804], ["C", "4a", 0.121, 0.0742, 0.7089], ["C", "4a", 0.1353, 0.0634, 0.2075], ["C", "4a", 0.2168, 0.3781, 0.6262], ["C", "4a", 0.2771, 0.2765, 0.6367], ["C", "4a", 0.3333, 0.2422, 0.1468], ["C", "4a", 0.3521, 0.4626, 0.7754], ["C", "4a", 0.3547, 0.1076, 0.1422], ["C", "4a", 0.3615, 0.3285, 0.7312], ["C", "4a", 0.401, 0.3016, 0.3039], ["C", "4a", 0.4173, 0.4374, 0.3616], ["C", "4a", 0.4347, 0.087, 0.2946], ["H", "4a", 0.0023, 0.1926, 0.5505], ["H", "4a", 0.1457, 0.3788, 0.5673], ["H", "4a", 0.1664, 0.1473, 0.7976], ["H", "4a", 0.1926, 0.1218, 0.2876], ["H", "4a", 0.2337, 0.4238, 0.2215], ["H", "4a", 0.2607, 0.1754, 0.5861], ["H", "4a", 0.2777, 0.293, 0.0433], ["H", "4a", 0.3187, 0.0336, 0.0366], ["H", "4a", 0.4233, 0.2776, 0.7559], ["H", "4a", 0.4742, -0.0026, 0.335], ["B", "4a", 0.0498, 0.2755, 0.0608], ["N", "4a", 0.0633, 0.1238, 0.0831], ["N", "4a", 0.2626, 0.4891, 0.7073], ["N", "4a", 0.4624, 0.203, 0.3912], ["F", "4a", 0.0463, 0.3312, 0.2358], ["F", "4a", 0.1198, 0.3361, 0.0195]], "relaxed_in": "r²SCAN+rVV10", "starting_structure": "a measured one from the Crystallography Open Database"}, "ground_state": {"method": "r²SCAN+rVV10", "program": "dft", "energy_above_hull_meV_per_atom": 216, "magnetic_order": "none"}, "notes_on_the_results": {"notes": ["Every transition is moved up by 0.49 eV, which makes the least direct gap 2.38 eV, as in HSE06. The band gap in HSE06 is 2.35 eV, and without phonons nothing is absorbed between the two.", "The transition across r²SCAN+rVV10's least direct gap, at a point near k = (0, 0.58, 0), is weak: its Kane energy 2|p|²/m is 0.91 eV, as a mean over polarisations. No transition at that point up to 3.0 eV higher has a mean Kane energy of 1 eV. But absorption is strong just above that gap, so the transition across the least direct gap doesn't describe the edge.", "Some polarisation reaches 1 per μm at 2.38 eV, and at 2.48 eV all of them do, a spread of 0.09 eV. The first polarisation lies along b and the last at 32° from c, 90° apart.", "Up to 9 eV, the mean ε₂, smoothed by 0.1 eV, has 5 peaks, of which the lowest in energy and the most prominent are 11 at 2.6 eV, 1.0 at 3.9 eV, 2.0 at 5.8 eV and 3.5 at 6.9 eV.", "The mean index rises by 0.6132 from 656 to 486 nm, for an Abbe number of 2.6, which doesn't count, since the crystal absorbs at or near those wavelengths.", "Sunlight (AM1.5G) offers 8.1 mA/cm² above the band gap of 2.35 eV, of which a film 500 nm thick on a mirror, with no reflection at its front, absorbs 7.7. With only the radiative loss of a perfect absorber with that gap, a film's efficiency would be 14.5%.", "The remaining notes are on the crystal's structure and ground state.", "In our tests on crystals of molecules, so narrow a gap in r²SCAN+rVV10 was typically 25 to 40% narrower than HSE06's, which may itself be too narrow."]}, "run_times": {"this_property": ["HSE06 single point with band energies (58 atoms, 30 k-points, bands at 8 k-points): 41 s on 32 vCPUs (AMD EPYC).", "r²SCAN+rVV10 single point with independent-particle optics (58 atoms, 32 k-points, 16-point k-mesh for the optics, 230 bands, k·p interpolation between the k-points): 29 s on 16 vCPUs (AMD EPYC).", "r²SCAN+rVV10 single point with independent-particle optics (58 atoms, 32 k-points, 1 k-point for the optics, 75 empty bands): 25 s on 16 vCPUs (AMD EPYC).", "Together these used 36 vCPU-minutes."]}}